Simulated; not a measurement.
{"formula": "Ba2MnB6O12", "space_group": "R-3", "property": "relaxed structure and formation energy", "method": {"name": "r²SCAN+U (U = 1.7 eV on Mn)", "program": "dft", "known_error": "On oxides and halides with a U in our tests, it missed measured formation enthalpies by 0.03 eV per atom and volumes by 1% on average. Its competing phases and elements may have used one too. Put on one zero, their energies agreed within 0.13 meV per atom in nine of ten, but about one magnetic run in fifty ended in another state."}, "notes": ["A learned potential took the relaxation's first steps, and DFT finished it. No distortion of lower symmetry was looked for, except any that an order of spins or orbitals brings, so the crystal may be unstable against one.", "The hull is built from a list of measured and predicted phases of these elements, in the same method. Most of those were relaxed by a learned potential and then loosely by DFT, which in a few left the potential's cell as it was.", "The energies of the metals with a U, and of O₂, F₂ and Cl₂, each have a shift that is fitted to measured formation enthalpies.", "A label such as O1 counts that element's sites, in the structure's order.", "The formation energy is relative to bcc Ba, Mn's fitted energy, α-rhombohedral B and O₂'s fitted energy.", "Our list of phases has no other structure of this formula, so none was compared.", "In our tests on oxides of divalent Mn or Ni, the gap in r²SCAN with a U was mostly too narrow, by up to 1.8 eV.", "r²SCAN+U can choose the wrong magnetic order, or give one to a crystal that really has none."], "caution": "Some of these results are doubtful; see the notes after them.", "structure": {"cell": {"a": 7.118, "c": 16.92}, "sites": [["Ba", "6c", 0, 0, 0.2105], ["Mn", "3a", 0, 0, 0], ["B", "18f", 0.0522, 0.2217, 0.5874], ["O", "18f", 0.0022, 0.7598, 0.0828], ["O", "18f", 0.0497, 0.2133, 0.4113]], "relaxed_in": "r²SCAN+U (U = 1.7 eV on Mn)", "before_relaxation": {"source": "a measured one from the Crystallography Open Database", "space_group": "R-3", "cell": {"a": 7.11, "c": 16.949}, "sites": [["Ba", "6c", 0, 0, 0.211], ["Mn", "3a", 0, 0, 0], ["B", "18f", 0.0518, 0.2219, 0.5871], ["O", "18f", 0.0015, 0.7592, 0.083], ["O", "18f", 0.0491, 0.2134, 0.4114]]}}, "values": {"formation_energy_eV_per_atom": -2.846, "energy_above_hull_meV_per_atom": 0, "band_gap_eV": 4.14, "gap_is_direct": false, "least_direct_gap_eV": 4.39, "density_g_per_cm3": 3.94, "volume_Å3_per_atom": 11.78, "magnetic_order": "ferromagnetic", "kind_of_order_is_decided_in_this_method": false, "net_moment_μB_per_formula_unit": 5.0, "dimensions_of_bonding": 3, "is_polar": false, "nearest_neighbours_Å": {"B–O": 1.32, "Mn–O": 2.22, "Ba–O": 2.76}, "neighbours": {"Ba": "9 O (3 at 2.76, 3 at 2.85 and 3 at 2.92 Å) [3 more O at 3.67 Å]", "Mn": "6 O at 2.22 Å [MnO₆ octahedron, angles 84 to 96°]", "B": "3 O (1 at 1.32, 1 at 1.40 and 1 at 1.41 Å)", "O1": "1 B at 1.32 Å, 1 Mn at 2.22 Å (B–O–Mn 119°) and 2 Ba at 2.76 and 2.85 Å", "O2": "2 B at 1.40 and 1.41 Å (124° apart) and 1 Ba at 2.92 Å"}, "shortest_distances_of_other_pairs_Å": {"Ba–Mn": 3.56}, "lowest_mixture_of_other_formulas": [{"formula": "BaB4O7", "space_group": "Pnma", "share_of_atoms": 0.571, "formation_energy_eV_per_atom": -2.893, "structure_is_from": "the Materials Project"}, {"formula": "BaMnB2O5", "space_group": "P2_1/c", "share_of_atoms": 0.429, "formation_energy_eV_per_atom": -2.778, "structure_is_from": "OQMD"}], "energy_above_that_mixture_meV_per_atom": -2}, "measured": ["Measured at an unlisted temperature: a = 7.110 Å and c = 16.949 Å (Zeitschrift für Naturforschung B 51, 907, 1996; COD 7209490). The relaxed volume is 0.1% larger. In the measured cell, the relaxed fractional coordinates put every atom within 0.01 Å of its measured place.", "Measured: volume 11.78 Å³/atom (diffraction)."], "notes_on_the_results": {"notes": ["Another state ties with parallel spins, which are shown by convention.", "The lowest orders that were compared lie within 1 meV per magnetic atom of each other, so in this method the crystal would order only below about 10 K, if at all, unless other pairs of spins couple more strongly.", "Through its 9 O, Ba shares a face with 1 Mn, edges with 3 Ba and 3 B, and corners with 3 Mn and 6 B. Through its 6 O, Mn shares faces with 2 Ba, and corners with 6 Ba and 6 B. Through its 3 O, B shares an edge with 1 Ba, and corners with 2 Ba, 1 Mn and 2 B (B–O–B 124°).", "The relaxed crystal is itself among the listed phases, and the Materials Project or the COD lists a sample in its space group.", "The magnetic order is undecided, since the lowest states are too close to rank with confidence.", "The gap depends on the order: in r²SCAN+U and on the same k-points, another state, with opposed spins and no net moment, has a gap that is 0.10 eV wider.", "Occupations of the d shells' natural orbitals, out of 1 for each spin, with U = 1.7 eV on Mn: Mn, majority 1.00 × 3, 0.99 × 2 and minority 0.08 × 2, 0.02 × 3.", "The band gap is indirect, from the zone-boundary point k = (0, 0.5, 1) to Γ. Both edges of the gap belong to the majority spin. The least direct gap within one spin lies at Γ. Here k is in the reciprocal axes of the conventional cell."]}, "run_times": {"relaxation_and_ground_state": ["r²SCAN+U single point, 3 runs (21 atoms, spin-polarised): from 9 s (50 k-points, light settings) to 14 s (50 k-points) on 4 vCPUs (AMD EPYC), summing to 34 s.", "r²SCAN+U single point, 6 runs (spin-polarised): from 7 s (42 atoms, 25 k-points, light settings) to 51 s (42 atoms, 108 k-points) on 16 vCPUs (AMD EPYC), summing to 1.9 min.", "r²SCAN+U relaxation (21 atoms, 50 k-points, spin-polarised, 7 steps): 11 s on 16 vCPUs (AMD EPYC).", "r²SCAN+U single point with band energies, 2 runs (21 atoms, 6×6×6 k-mesh, spin-polarised): 11 s (bands at 10 k-points) and 13 s (bands at 41 k-points) on 16 vCPUs (AMD EPYC).", "Together these used 42 vCPU-minutes."]}}